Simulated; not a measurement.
{"formula": "MgZnSeS", "space_group": "R3m", "property": "point defect", "of": {"defect": "N on Se's site"}, "method": {"name": "HSE06 supercell at one k-point, with the atoms held where r²SCAN left them after a search in PBEsol, and corrected for its size", "program": "VASP 6.6.1, with our DFT code for the band gap and the permittivities, and pydefect 0.10.1 for the correction", "known_error": "Only two deep acceptors' levels were checked, which were 0.06 and 0.13 eV deeper than measured; it binds localised holes less deeply than our study in r²SCAN, by up to 2 eV in the widest gaps."}, "notes": ["Charges from +3 to −1 were calculated, in a supercell of 48 atoms whose images lie 10.6 Å apart. There, at one mean-value k-point, away from Γ, VASP relaxed 17 defect structures with PBEsol, and then, with r²SCAN, the best at each charge that the defect held. A relaxation stops, often at its first step in the second functional, once it is predicted to gain under 4 meV more in the first or 8 meV in the second, and that gain is counted. One that runs out of steps may have up to 50 meV left. The size correction (after Kumagai and Oba) uses a static permittivity of 7.6 to 7.9 by axis.", "Only the nearest neighbours are listed, so longer bonds may be left out.", "The remaining notes are on the crystal's structure and ground state.", "The gap in r²SCAN is typically 20 to 30% too narrow, by our tests."], "caution": "Some of these results are doubtful; see the notes after them.", "structure": {"cell": {"a": 4.011, "c": 19.619}, "sites": [["Mg", "3a", 0, 0, 0], ["Zn", "3a", 0, 0, 0.4923], ["Se", "3a", 0, 0, 0.8683], ["S", "3a", 0, 0, 0.3731]], "relaxed_in": "r²SCAN", "starting_structure": "a calculated one from the Alexandria database"}, "values": {"host_band_gap_eV": 3.02, "stable_charges": [0, -1], "further_charges_may_be_stable": true, "transition_levels": [{"charges": "0/-1", "above_valence_band_eV": null, "below_conduction_band_eV": null}]}, "ground_state": {"method": "r²SCAN", "program": "our DFT code", "energy_above_hull_meV_per_atom": 26, "magnetic_order": "none"}, "notes_on_the_results": {"notes": ["VASP then ran HSE06 on three of the defect's structures and on the perfect cell, with the atoms held. Those are the states that were stable in r²SCAN or might become so, and the hybrid hasn't tested any other charge. The valence-band top is the perfect cell's highest level, moved by r²SCAN's step from its k-point to the true top, and the gap of 3.0 eV is HSE06's by our DFT code.", "As the Fermi level rises through the gap, the defect's charge goes from 0 to −1. (0/−1) isn't settled: at a charge of 0, the study in r²SCAN, with self-interaction taken out, traps its hole, and the hybrid binds it less than that study does, and by under 0.6 eV if at all, on a structure from that study. It isn't known whether the defect can turn positive.", "Counting from the valence-band top, the study from r²SCAN's energies, in the same gap, has (0/−1) at 0.40 eV. That study's energy at a charge of 0 isn't plain r²SCAN's, whose self-interaction tends to spread a carrier. The trapped hole's energy is taken from its orbital, as calculated in the same structure without that carrier.", "At a charge of −1, it has 3 Zn at 1.97 Å and 1 Mg at 2.05 Å, where Se had 3 Zn at 2.46 Å and 1 Mg at 2.58 Å.", "With self-interaction taken out, the study in r²SCAN traps a hole 0.40 eV from the valence-band top, at a charge of 0. Methods can differ by half an eV or more on such a carrier, even on one structure.", "These further numbers aren't settled. A state at a charge of 0 isn't counted, since a carrier is bound less than in r²SCAN with its self-interaction taken out. If it is counted, then by HSE06's own states, at 0 and −1, (0/−1) lies 0.14 eV above the valence-band top. At a charge of 0 another structure lies 0.08 eV lower, but there a carrier has a wide orbital, which in so small a cell gains too much by exchange with itself.", "No starting structure put a second hole into the first one's distortion, so a state with two may lie lower than any here, which would deepen its level or add one.", "HSE06 often makes so wide a gap too narrow, by a few tenths of an eV or, in the widest, by over 2 eV, so levels may lie further from one edge or both than is given, and one just inside the true gap may be missed."]}, "run_times": {"this_property": ["Our DFT code, r²SCAN single point (4 atoms, 108 k-points): 4 s on 4 vCPUs (AMD EPYC).", "Our DFT code, HSE06 single point (4 atoms, 108 k-points): 11 s on 16 vCPUs (AMD EPYC).", "Our DFT code, r²SCAN single point with band energies (4 atoms, 196 k-points, bands at 4 k-points): 5 s on 4 vCPUs (AMD EPYC).", "Our DFT code, r²SCAN DFPT Γ-point phonons, permittivity and Born charges with their ground state (4 atoms, 196 k-points, further k-points of its own for the field's response): 27 s on 4 vCPUs (AMD EPYC).", "pydefect, finite-size charge corrections, 25 runs: 1 to 4 s each on 4 vCPUs (AMD EPYC), summing to 59 s.", "Its runs, timed or not, include those on the perfect crystal, and the semilocal search for the defect's structures."]}}